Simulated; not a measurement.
{"formula": "Ta4GeC2", "space_group": "Cmcm", "property": "electric field gradients and quadrupole couplings", "method": {"name": "r²SCAN", "program": "dft", "known_error": "In our tests on 74 crystals, 83 quadrupole couplings of various elements lay typically 10% from the measured ones, and within 25% four times in five, though small ones can be far off."}, "notes": ["The gradients are for atoms at rest. Vzz is the tensor's principal value of largest size. A coupling is the size of eQVzz/h, for the isotope's tabulated quadrupole moment Q (Stone, IAEA, INDC(NDS)-0833, 2021). A site's number counts its element's sites in the structure's order.", "Spin–orbit coupling is left out, which can move the gradients at and beside Ta. In our tests it moved some heavy elements' by next to nothing, and Bi's in Bi₂Se₃ by over half."], "caution": "Some of these results are doubtful; see the notes after them.", "values": {"sites": {"Ta1": {"Vzz_1e21_V_per_m2": 27.9, "asymmetry": 0.33, "isotope": "181Ta", "quadrupole_coupling_size_MHz": 2136, "highest_NQR_line_MHz": 452}, "Ta2": {"Vzz_1e21_V_per_m2": -25.9, "asymmetry": 0.85, "isotope": "181Ta", "quadrupole_coupling_size_MHz": 1982, "highest_NQR_line_MHz": 392}, "Ta3": {"Vzz_1e21_V_per_m2": -23.2, "asymmetry": 0.41, "isotope": "181Ta", "quadrupole_coupling_size_MHz": 1776, "highest_NQR_line_MHz": 374}, "Ge": {"Vzz_1e21_V_per_m2": 4.75, "asymmetry": 1.0, "isotope": "73Ge", "quadrupole_coupling_size_MHz": 22.5, "highest_NQR_line_MHz": 3.43}, "C": {"Vzz_1e21_V_per_m2": -0.91, "asymmetry": 0.12}}}, "structure": {"cell": {"a": 3.313, "b": 10.501, "c": 11.032}, "sites": [["Ta", "4a", 0, 0, 0], ["Ta", "4c", 0, 0.4202, 0.25], ["Ta", "8f", 0, 0.2647, 0.6089], ["Ge", "4c", 0, 0.1059, 0.25], ["C", "8f", 0, 0.3632, 0.062]], "relaxed_in": "r²SCAN", "starting_structure": "a calculated one from the Alexandria database"}, "ground_state": {"method": "r²SCAN", "program": "dft", "energy_above_hull_meV_per_atom": 61, "magnetic_order": "none"}, "notes_on_the_results": {"notes": ["By Löwdin's projections, Ge's p orbital along the axis of Vzz holds 1.06 electrons, and the two across it 1.05 each on average. These counts move charge from anions to cations, so they compare only between sites with like neighbours, and to about 0.03 electron. In our tests an imbalance of under 0.2 electron followed the gradient poorly.", "At Ta1, Ta2, Ta3 and C, a coarser mesh of k-points may change the gradient by up to a quarter, or by 0.04 × 10²¹ V/m² where it is small.", "Where the asymmetry is near 1, Vzz's sign and axis say little."]}, "run_times": {"this_property": ["r²SCAN single point with electric field gradients, 2 runs (14 atoms): 8 s (450 k-points) and 18 s (960 k-points) on 16 vCPUs (AMD EPYC).", "r²SCAN single point (14 atoms, 450 k-points): 14 s on 16 vCPUs (AMD EPYC).", "Together these used 11 vCPU-minutes."]}}